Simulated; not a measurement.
{"formula": "Tm2CuB4O10", "space_group": "P2_1/c", "property": "dielectric response", "method": {"name": "r²SCAN finite displacements for the vibrations and the Born charges, by forces and Berry phases, and HSE06 perturbation theory for the electronic permittivity, at 0 K, in its magnetic order", "program": "our DFT code", "known_error": "In our tests of this method on magnetic insulators in which HSE06 gave a value, most of them with a U, the electronic permittivity was typically 5% from the measured one (12 crystals, whose mean errors reached 10%), and the static one typically 7% (15, many measured at room temperature, whose mean errors reached 21%), but no tested crystal had 4f in the core."}, "notes": ["Perturbation theory here doesn't take r²SCAN with spin, so the electronic permittivity is HSE06's, on the same structure.", "The indices and the reflectance, at normal incidence, hold well below the gap and above the vibrations, and the polarisability is by Clausius and Mossotti's relation. A single permittivity is a mean over directions, and the single index and the reflectance follow from the mean electronic permittivity. The principal indices are listed lowest first, and the birefringence is their spread.", "Tensors have x along a and y in the plane of a and b, and a Born tensor is that of the atom at its site's listed position, with a row for each direction of the field. An element's sites are numbered in the structure's order.", "The listed frequencies are harmonic, at Γ and transverse, with each degenerate set given once. Stability away from Γ wasn't calculated.", "The remaining notes are on the crystal's structure and ground state.", "Tm is calculated as trivalent, with its 4f electrons held in the core, so their moment and levels are left out. Its PAW file is pslibrary's, regenerated with an added f projector that was set by agreement with VASP.", "Tm's empty 4f level may really lie below the conduction band, and narrow the gap.", "r²SCAN can choose the wrong magnetic order, or give one to a crystal that really has none."], "caution": "Some of these results are doubtful; see the notes after them.", "structure": {"cell": {"a": 4.524, "b": 7.174, "c": 9.255, "beta": 90.26}, "sites": [["Tm", "4e", 0.0021, 0.1031, 0.6652], ["Cu", "2a", 0, 0, 0], ["B", "4e", 0.463, 0.7306, 0.0799], ["B", "4e", 0.4695, 0.0977, 0.163], ["O", "4e", 0.214, 0.5899, 0.3338], ["O", "4e", 0.2306, 0.6089, 0.0406], ["O", "4e", 0.3215, 0.5894, 0.6384], ["O", "4e", 0.3373, 0.1641, 0.3014], ["O", "4e", 0.3539, 0.222, 0.048]], "relaxed_in": "r²SCAN", "starting_structure": "a measured one from the Crystallography Open Database"}, "values": {"static_permittivity": 9.92, "electronic_permittivity": 3.45, "ionic_permittivity": 6.47, "refractive_index": 1.86, "principal_refractive_indices": [1.826, 1.866, 1.879], "birefringence": 0.053, "reflectance_below_the_gap": 0.09, "electronic_polarisability_Å3_per_formula_unit": 16.1, "static_permittivity_tensor": [[9.64, 0, 0.3], [0, 10.9, 0], [0.3, 0, 9.21]], "electronic_permittivity_tensor": [[3.48, 0, 0], [0, 3.33, 0], [0, 0, 3.53]], "born_charges_e": [{"site": "Tm", "mean": 3.77, "tensor": [[3.49, 0.18, -0.03], [-0.08, 3.78, -0.14], [0.01, -0.3, 4.03]]}, {"site": "Cu", "mean": 1.9, "tensor": [[2.21, -0.01, 0.1], [-0.13, 1.62, 0.13], [0.01, 0.11, 1.86]]}, {"site": "B1", "mean": 2.69, "tensor": [[2.72, 0.09, -0.07], [0.1, 2.74, 0.03], [0.17, -0.16, 2.62]]}, {"site": "B2", "mean": 2.42, "tensor": [[2.79, 0.35, 0.18], [-0.09, 2.19, 0.04], [-0.22, 0.1, 2.29]]}, {"site": "O1", "mean": -1.89, "tensor": [[-2.43, 0.02, 0.03], [-0.14, -1.63, -0.06], [0.16, -0.13, -1.61]]}, {"site": "O2", "mean": -2.11, "tensor": [[-2.08, -0.64, -0.26], [-0.77, -2.08, 0.11], [-0.36, 0.12, -2.16]]}, {"site": "O3", "mean": -1.9, "tensor": [[-1.75, 0.14, -0.01], [-0.11, -2.34, 0.22], [0.05, 0.17, -1.62]]}, {"site": "O4", "mean": -1.98, "tensor": [[-1.9, -0.27, -0.23], [-0.12, -1.68, -0.37], [-0.13, -0.39, -2.36]]}, {"site": "O5", "mean": -1.95, "tensor": [[-1.95, 0.03, 0.34], [0.06, -1.79, 0.28], [0.31, 0.32, -2.11]]}], "infrared_active_frequencies_cm-1": [88, 110, 112, 151, 155, 169, 186, 205, 211, 223, 238, 265, 278, 286, 322, 326, 369, 373, 409, 417, 423, 467, 484, 493, 508, 537, 585, 592, 605, 626, 647, 650, 672, 675, 723, 731, 768, 781, 809, 823, 827, 875, 875, 962, 964, 994, 1015, 1028, 1067, 1088, 1124], "permittivity_that_each_adds": [0.11, 0.2, 0.13, 0.12, 0.13, 0.36, 0.09, 0.5, 0.43, 0.68, 0.36, 0.11, 0.01, 0.59, 0.01, 0.37, 0.01, 0.08, 0.01, 0.03, 0.03, 0.01, 0.0, 0.0, 0.07, 0.0, 0.0, 0.08, 0.07, 0.01, 0.09, 0.0, 0.01, 0.01, 0.26, 0.27, 0.05, 0.01, 0.03, 0.02, 0.5, 0.02, 0.01, 0.08, 0.03, 0.01, 0.02, 0.06, 0.0, 0.02, 0.32], "other_optical_frequencies_cm-1": [98, 107, 118, 155, 159, 177, 200, 207, 244, 249, 298, 314, 334, 355, 363, 399, 408, 425, 425, 468, 474, 476, 506, 508, 576, 581, 614, 632, 654, 683, 703, 722, 726, 746, 777, 788, 813, 823, 903, 939, 951, 995, 1013, 1034, 1044, 1050, 1104, 1114], "highest_polar_longitudinal_frequency_cm-1": 1303}, "ground_state": {"method": "r²SCAN", "program": "our DFT code", "energy_above_hull_meV_per_atom": 1, "magnetic_order_without_4f_moments": "ferromagnetic", "kind_of_order_is_decided_in_this_method": false}, "notes_on_the_results": {"notes": ["Of the 6.47 that the ions add to the mean permittivity, 0.68 comes from the vibration at 223 cm⁻¹ (kinetic energy 44% O, 32% Cu and 16% Tm) and 0.59 from that at 286 cm⁻¹ (56% O and 29% Cu). The lowest vibration that adds 0.1 or more is at 88 cm⁻¹ (81% Tm and 12% Cu), and adds 0.11. The polar vibrations' mean frequency, weighted by what each adds and taken over inverse squares, is 226 cm⁻¹.", "The lowest optical vibration's kinetic energy is 81% Tm and 12% Cu, and the highest one's 77% B and 22% O.", "Where the gap without exact exchange is narrow or closed, as it is here, HSE06's electronic permittivity can be far off.", "The structure's symmetry forbids piezoelectricity.", "For comparison, the crystal was relaxed again and calculated wholly in PBEsol, with a U of 7 eV on Cu. Its volume there is 0.5% smaller. Its gap on the k-mesh is then 1.84 eV. That gives a mean electronic permittivity of 3.94 and a static one of 10.4, with the lowest vibration at 87 cm⁻¹. That relaxation, and any run in PBEsol with phonons or Berry phases, count in this record's times, but not in its values.", "The remaining notes are on the crystal's structure and ground state.", "The magnetic order is undecided, since the lowest states are too close to rank with confidence.", "The gap depends on the order: in r²SCAN and on the same k-points, another state, with opposed spins and no net moment, has a gap that is 0.06 eV wider.", "Without a U, the gap in r²SCAN of a compound with moments on an open d shell can be several times too narrow."]}, "run_times": {"this_property": ["Our DFT code, r²SCAN finite-difference Γ-point phonons with their ground state (34 atoms, 90 k-points, spin-polarised): 62 min on 16 vCPUs (Intel Xeon).", "Our DFT code, r²SCAN single point with Berry-phase polarisation, 52 runs (34 atoms, 192 k-points, spin-polarised): 33 s to 3.7 min each on 16 vCPUs, summing to 1.8 h.", "Our DFT code, HSE06 single point (34 atoms, 36 k-points, spin-polarised): 11 min on 16 vCPUs (Intel Xeon).", "Our DFT code, HSE06 DFPT permittivity and Born charges with their ground state (34 atoms, 36 k-points, spin-polarised): 32 min on 32 vCPUs (Intel Xeon).", "Our DFT code, PBEsol+U single point, 2 runs (34 atoms, 36 k-points, spin-polarised): 39 to 43 s each on 4 vCPUs (AMD EPYC).", "Our DFT code, PBEsol+U single point (34 atoms, 120 k-points, spin-polarised): 32 s on 16 vCPUs (AMD EPYC).", "Our DFT code, PBEsol+U search for the lowest filling of the orbitals (34 atoms, 8 k-points, spin-polarised, light settings): 17 s on 4 vCPUs (AMD EPYC).", "Our DFT code, PBEsol+U relaxation (34 atoms, 36 k-points, spin-polarised, 8 steps): 58 s on 16 vCPUs (AMD EPYC).", "Our DFT code, PBEsol+U single point with band energies, 3 runs (34 atoms, 120 k-points, spin-polarised): from 43 s (bands at 30 k-points) to 58 s (bands at 91 k-points) on 16 vCPUs (AMD EPYC), summing to 2.4 min.", "Our DFT code, PBEsol+U DFPT Γ-point phonons, permittivity and Born charges with their ground state (34 atoms, 48 k-points, 96-point k-mesh for the field's response in a reduced basis, spin-polarised): 25 min on 16 vCPUs (AMD EPYC).", "Together these used 73 vCPU-hours."]}}